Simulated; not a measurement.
{"formula": "Zr4AsTe5", "space_group": "C2/m", "property": "relaxed structure and formation energy", "method": {"name": "r²SCAN+rVV10", "program": "dft", "known_error": "On compounds with a large volume per atom in our tests, it missed measured formation enthalpies by 0.06 eV per atom and volumes by 1.7% on average. Its competing phases and elements may have used any of our builds. Put on one zero, their energies agreed within 0.13 meV per atom in nine of ten, but about one magnetic run in fifty ended in another state."}, "notes": ["A learned potential took the relaxation's first steps, and DFT finished it. No distortion of lower symmetry was looked for, except any that an order of spins or orbitals brings, so the crystal may be unstable against one.", "The values with spin–orbit coupling rest on a further run, with no atom moved. All the others leave it out.", "The hull is built from a list of measured and predicted phases of these elements, in the same method. Most of those were relaxed by a learned potential and then loosely by DFT, which in a few left the potential's cell as it was.", "In our tests the cohesive energies of 22 transition metals missed by 0.4 eV per atom on average, and a compound carries its elements' errors in proportion.", "The states at the Fermi level are averaged over about 0.1 eV.", "A label such as Zr1 counts that element's sites, in the structure's order.", "The formation energy is relative to ω-Zr (lower in r²SCAN+rVV10 than its usual form), grey As and trigonal Te.", "Our list of phases has no other structure of this formula, so none was compared."], "structure": {"cell": {"a": 17.532, "b": 3.929, "c": 8.088, "beta": 102.14}, "sites": [["Zr", "4i", 0.1544, 0, 0.0733], ["Zr", "4i", 0.4998, 0, 0.2256], ["As", "2a", 0, 0, 0], ["Te", "2c", 0, 0, 0.5], ["Te", "4i", 0.329, 0, 0.1854], ["Te", "4i", 0.3334, 0, 0.6611]], "relaxed_in": "r²SCAN+rVV10", "before_relaxation": {"source": "a calculated one from the Alexandria database", "space_group": "C2/m", "cell": {"a": 17.621, "b": 3.923, "c": 8.177, "beta": 101.79}, "sites": [["Zr", "4i", 0.1541, 0, 0.0701], ["Zr", "4i", 0.4993, 0, 0.224], ["As", "2a", 0, 0, 0], ["Te", "2c", 0, 0, 0.5], ["Te", "4i", 0.3284, 0, 0.1883], ["Te", "4i", 0.3339, 0, 0.6635]]}}, "values": {"formation_energy_eV_per_atom": -1.112, "energy_above_hull_meV_per_atom": 23, "cohesive_energy_eV_per_atom": 5.06, "band_gap_eV": 0.0, "states_at_fermi_level_per_eV_per_atom": 0.37, "unenhanced_sommerfeld_coefficient_mJ_per_K2_per_mol_of_atoms": 0.86, "density_g_per_cm3": 6.57, "volume_Å3_per_atom": 27.23, "magnetic_order": "none", "formation_energy_with_spin_orbit_eV_per_atom": -1.108, "band_gap_with_spin_orbit_eV": 0.0, "states_at_fermi_level_with_spin_orbit_per_eV_per_atom": 0.37, "dimensions_of_bonding": 3, "is_polar": false, "nearest_neighbours_Å": {"Zr–As": 2.65, "Zr–Te": 2.87}, "neighbours": {"Zr1": "1 As at 2.65 Å and 5 Te (2 at 2.89, 2 at 2.93 and 1 at 3.01 Å) [ZrAsTe₅ octahedron, angles 82 to 95°]", "Zr2": "2 As at 2.68 Å and 4 Te (1 at 2.87, 1 at 2.94 and 2 at 2.96 Å) [ZrAs₂Te₄ octahedron, angles 83 to 94°]", "As": "6 Zr (2 at 2.65 and 4 at 2.68 Å)", "Te1": "4 Zr at 2.96 Å", "Te2": "4 Zr (2 at 2.93, 1 at 2.94 and 1 at 3.01 Å)", "Te3": "3 Zr (1 at 2.87 and 2 at 2.89 Å)"}, "shortest_distances_of_other_pairs_Å": {"Zr–Zr": 3.65}, "lowest_mixture_of_other_formulas": [{"formula": "Zr2AsTe2", "space_group": "R-3m", "share_of_atoms": 0.5, "formation_energy_eV_per_atom": -1.193, "structure_is_by_analogy": true}, {"formula": "Zr5Te8", "space_group": "C2/m", "share_of_atoms": 0.433, "formation_energy_eV_per_atom": -1.08, "structure_is_by_analogy": true}, {"formula": "ZrTe", "space_group": "P-6m2", "share_of_atoms": 0.067, "formation_energy_eV_per_atom": -1.074, "structure_is_from": "the Materials Project"}], "energy_above_that_mixture_meV_per_atom": 23}, "notes_on_the_results": {"notes": ["Through its 1 As and 5 Te, Zr1 shares edges with 8 Zr, and corners with 2 Zr (Zr–As/Te–Zr 169 to 180°). Through its 2 As and 4 Te, Zr2 shares edges with 8 Zr, and corners with 5 Zr (Zr–As/Te–Zr 169 to 180°).", "The relaxed crystal is itself among the listed phases, one from Alexandria.", "No lower state came from starting with parallel spins."]}, "run_times": {"relaxation_and_ground_state": ["The learned potential PET-MAD, first guess at the structure, which DFT may not use (10 atoms): 14 s on 4 vCPUs (AMD EPYC).", "r²SCAN+rVV10 single point, 4 runs (10 atoms): from 18 s to 27 s (both of those: 135 k-points, spin-polarised, light settings) on 4 vCPUs, summing to 94 s.", "r²SCAN+rVV10 single point (10 atoms, 405 k-points): 10 s on 16 vCPUs (AMD EPYC).", "r²SCAN+rVV10 relaxation (10 atoms, 160 k-points, 6 steps): 18 s on 16 vCPUs (AMD EPYC).", "r²SCAN+rVV10 single point with band energies (10 atoms, 200 k-points, bands at 239 k-points): 54 s on 4 vCPUs (Intel Xeon 6975P-C).", "r²SCAN+rVV10 single point with density of states (10 atoms, 80 k-points, 640-point k-mesh for the density of states): 11 s on 16 vCPUs (AMD EPYC).", "r²SCAN+rVV10+SOC single point with density of states (10 atoms, 80 k-points, 640-point k-mesh for the density of states): 4 s on one H100 GPU.", "Together these used 21 vCPU-minutes and 4 s of an H100."]}}